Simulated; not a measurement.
{"formula": "Pd7ZnSb2As2", "space_group": "I4/mmm", "property": "plasma frequency and Fermi velocity", "method": {"name": "r²SCAN", "program": "The DFT code and BoltzTraP2 26.3.1", "known_error": "In our tests on 28 metals, its plasma frequencies missed the measured ones by 13% in the median and were mostly too high, most of all in the magnets Fe and FeSn, at 1.7 and 2.6 times the measured."}, "notes": ["BoltzTraP2 interpolated the bands from 1596 irreducible k-points. The sums over the Fermi surface are at 300 K, without spin–orbit coupling. The plasma frequency is Drude's, unscreened. All electrons are taken to have one mean free path λ, which isn't calculated. Correlations that make electrons heavier are left out."], "values": {"plasma_frequency_eV": 4.28, "rms_fermi_velocity_1e5_m_per_s": 5.9, "resistivity_times_mean_free_path_1e-16_ohm_m2": 17.2, "lowest_plasma_frequency_eV": 2.72, "highest_plasma_frequency_eV": 4.87, "resistivity_times_mean_free_path_along_best_axis_1e-16_ohm_m2": 13.5, "resistivity_times_mean_free_path_along_worst_axis_1e-16_ohm_m2": 37.5}, "structure": {"cell": {"a": 3.874, "c": 30.053}, "sites": [["Pd", "2a", 0, 0, 0], ["Pd", "4e", 0, 0, 0.1976], ["Pd", "8g", 0, 0.5, 0.0661], ["Zn", "2b", 0, 0, 0.5], ["Sb", "4e", 0, 0, 0.2869], ["As", "4e", 0, 0, 0.1154]], "relaxed_in": "r²SCAN", "starting_structure": "a calculated one from the Alexandria database"}, "ground_state": {"method": "r²SCAN", "program": "dft", "energy_above_hull_meV_per_atom": 99, "magnetic_order": "none"}, "notes_on_the_results": {"notes": ["The plasma frequency is 4.87 eV in the ab plane and 2.72 along c, with a root mean square of 4.28. On their own k-mesh, these sums have 0.38 states per eV and atom at the Fermi level.", "The resistivity times λ is 13.5 × 10⁻¹⁶ Ω m² in the ab plane and 37.5 along c, with a harmonic mean of 17.2."]}, "run_times": {"this_property": ["r²SCAN single point with band energies (12 atoms, 200 k-points, bands at 45 k-points): 27 s on 4 vCPUs (Intel Xeon).", "r²SCAN single point with band energies, 9 runs (12 atoms, 200 k-points): from 17 s (bands at 798 k-points) to 59 s (bands at 320 k-points) on 16 vCPUs, summing to 5.5 min.", "BoltzTraP2, band interpolation and Boltzmann transport, 5 runs (12 atoms, 11 bands): from 5 s (45 irreducible k-points) to 31 s (1,596 irreducible k-points) on 4 vCPUs (AMD EPYC), summing to 58 s.", "Together these used 93 vCPU-minutes."]}}